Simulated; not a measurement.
{"formula": "TiAlGe", "space_group": "P4/nmm", "property": "relaxed structure and formation energy", "method": {"name": "r²SCAN", "program": "dft", "known_error": "On alloys and other crystals with few anions or none in our tests, it missed measured formation enthalpies by 0.05 eV per atom and volumes by 1.5% on average. Its competing phases and elements may have used any of our builds. Put on one zero, their energies agreed within 0.13 meV per atom in nine of ten, but about one magnetic run in fifty ended in another state."}, "notes": ["A learned potential took the relaxation's first steps, and DFT finished it. No distortion of lower symmetry was looked for, except any that an order of spins or orbitals brings, so the crystal may be unstable against one.", "The hull is built from a list of measured and predicted phases of these elements, in the same method. Most of those were relaxed by a learned potential and then loosely by DFT, which in a few left the potential's cell as it was.", "In our tests the cohesive energies of 22 transition metals missed by 0.4 eV per atom on average, and a compound carries its elements' errors in proportion.", "The states at the Fermi level are averaged over about 0.1 eV.", "The formation energy is relative to ω-Ti (lower in r²SCAN than its usual form), fcc Al and diamond Ge.", "Our list of phases has no other structure of this formula, so none was compared."], "values": {"formation_energy_eV_per_atom": -0.445, "energy_above_hull_meV_per_atom": 49, "cohesive_energy_eV_per_atom": 4.5, "band_gap_eV": 0.0, "states_at_fermi_level_per_eV_per_atom": 0.49, "unenhanced_sommerfeld_coefficient_mJ_per_K2_per_mol_of_atoms": 1.15, "density_g_per_cm3": 4.91, "volume_Å3_per_atom": 16.62, "magnetic_order": "none", "dimensions_of_bonding": 3, "is_polar": false, "nearest_neighbours_Å": {"Al–Ge": 2.51, "Ti–Ge": 2.71}, "neighbours": {"Ti": "4 Ge at 2.71 Å, 4 Ti at 2.78 Å and 4 Al at 2.85 Å [cuboctahedron]", "Al": "5 Ge (1 at 2.51 and 4 at 2.79 Å) and 4 Ti at 2.85 Å", "Ge": "5 Al (1 at 2.51 and 4 at 2.79 Å) and 4 Ti at 2.71 Å"}, "shortest_distances_of_other_pairs_Å": {"Al–Al": 3.62, "Ge–Ge": 3.88}, "lowest_mixture_of_other_formulas": [{"formula": "Ti2AlGe3", "space_group": "Amm2", "share_of_atoms": 0.56, "formation_energy_eV_per_atom": -0.473, "structure_is_from": "the Materials Project"}, {"formula": "TiAl3", "space_group": "I4/mmm", "share_of_atoms": 0.32, "formation_energy_eV_per_atom": -0.44}, {"formula": "Ti5Ge4", "space_group": "Pnma", "share_of_atoms": 0.12, "formation_energy_eV_per_atom": -0.737, "structure_is_from": "the Materials Project"}], "energy_above_that_mixture_meV_per_atom": 49}, "structure": {"origin_choice": 2, "cell": {"a": 3.935, "c": 6.441}, "sites": [["Ti", "2a", 0.75, 0.25, 0], ["Al", "2c", 0.25, 0.25, 0.3199], ["Ge", "2c", 0.25, 0.25, 0.7101]], "relaxed_in": "r²SCAN", "before_relaxation": {"source": "a calculated one from the Alexandria database", "space_group": "P4/nmm", "origin_choice": 2, "cell": {"a": 3.947, "c": 6.483}, "sites": [["Ti", "2a", 0.75, 0.25, 0], ["Al", "2c", 0.25, 0.25, 0.3188], ["Ge", "2c", 0.25, 0.25, 0.7096]]}}, "notes_on_the_results": {"notes": ["Weak moments appear on a coarse mesh of k-points, but not on the finest."]}, "run_times": {"relaxation_and_ground_state": ["The learned potential PET-MAD, first guess at the structure, which DFT may not use (6 atoms): 12 s on 4 vCPUs (AMD EPYC).", "r²SCAN single point, 13 runs: from 7 s (6 atoms, 384 k-points, light settings) to 34 s (6 atoms, 968 k-points, spin-polarised) on 4 vCPUs (Intel Xeon), summing to 3.8 min.", "r²SCAN single point (12 atoms, 192 k-points, spin-polarised, light settings): 5 s on 16 vCPUs (AMD EPYC).", "r²SCAN relaxation, 2 runs (6 atoms, 384 k-points, spin-polarised, 6 steps): 6 to 11 s each on 16 vCPUs.", "r²SCAN single point with band energies (6 atoms, 432 k-points, bands at 209 k-points): 18 s on 4 vCPUs (Intel Xeon).", "Together these used 23 vCPU-minutes."]}}